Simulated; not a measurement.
{"material": "amorphous SiO₂/largely crystalline HfO₂ with an oxide layer of 75% Nb and 25% Mg", "family": "dipole layers between amorphous silica and largely crystalline hafnia", "design": {"dopant": "Mg", "codopant": "Nb", "share": 75}, "added_cations_1e14_per_cm2": {"Mg": 1.81, "Nb": 5.44}, "method": "Learned potentials made this structure. NEP89 quenched the two films, and PET-MAD relaxed them, and then, with every mass set to 25 u, melted the middle of the stack at 5000 K, held it at 3200 K for 4.5 ps, cooled it to 1400 K in 9 ps and then to 100 K, and relaxed it. r²SCAN at 500 eV (PAW, Γ point, dipole correction) then relaxed it for up to 12 steps, towards 0.12 eV/Å. Atoms tagged 0 stayed where the potentials put them, and those tagged 2 moved as one body. The undoped stacks' and crystalline oxides' values were calculated beforehand in the DFT code, with the same PAW files. A threshold shift is the vacuum step of a blank, which is the same stack with a layer of HfO₂, less this stack's.", "check_against_measurements": "This method missed its check: for six elements, differences between mean shifts were 0.32 V off, where 0.25 was allowed and predicting no change gives 0.44. That supports a large change's direction, and not its size. The other quantities are unchecked. No measured shift was compared for Nb.", "limits": "There is no silicon channel, gate metal or fixed charge, and the layer was put at the interface by hand. The potentials have no explicit long-range electrostatics. PET-MAD's energies favour large dipoles more than r²SCAN's do, so it probably exaggerates differences between layers. The slab's free faces can set its gap. The melt's height is fixed by an assumed volume for each oxide, which the added thickness mostly repeats.", "note": "This is one small glass. Its step scatters from glass to glass by 0.6 to 1.2 V, depending on the layer, so only the mean of many is a prediction. A state's shares are as the DFT code divides it among the atoms, and another division would give other shares.", "zero_of_the_shifts": "The blank only adds HfO₂ to HfO₂, which should shift nothing, yet its vacuum step lies 0.26 ± 0.05 V from that of the stack with no layer, for an unknown cause. So the zero of these shifts is unsure by about that much, and those from the blank were mostly more negative than the measured ones. This layer's mean shift is negative from the blank and positive from the stack with no layer, so the calculation doesn't show which way it moves a threshold.", "threshold_shift_of_all_cells_V": {"mean": -0.23, "standard_error": 0.07, "cells": 128, "mean_from_the_stack_with_no_layer": 0.035}, "r2SCAN": {"vacuum_step_hafnia_less_silica_eV": -1.653, "slab_gap_eV": 3.047, "highest_filled_state_shares": {"O": 0.94, "Si": 0.01, "Hf": 0.03, "Nb": 0.02, "Mg": 0.0}, "lowest_empty_state_shares": {"O": 0.32, "Si": 0.0, "Hf": 0.03, "Nb": 0.64, "Mg": 0.01}, "threshold_shift_V": 0.424, "largest_force_left_eV_per_angstrom": 0.109, "dopants": {"Mg": {"effective_coordination_number": 3.89, "oxygen_bond_angstrom": 2.029, "share_of_its_oxygens_on_Si": 0.14, "share_of_its_oxygens_on_Hf": 0.43}, "Nb": {"effective_coordination_number": 4.6, "oxygen_bond_angstrom": 1.923, "share_of_its_oxygens_on_Si": 0.25, "share_of_its_oxygens_on_Hf": 0.57}}, "Si_O_Si_bridges": 43, "oxygens_on_one_Si": 10, "O_O_bonds": 0}, "structure_from_the_learned_potentials": {"cell_angstrom": [10.5, 10.5, 29.0], "elements": "O Si O O Si Si O O O O O Si O Si O Si O O Si O O O O Si Si O Si O Si O Si O O O Si Si O O Si O O O Si O Si O Si Si Si O O O Si Si O O O Si O O O O O O O Si O O O O O O O O O Hf Hf O O O O O O O O Hf O O O O O O O Hf O O O O O O Hf Hf O O O O Hf O Hf Hf O O O Hf Hf O O O O Hf O O O Hf O Hf O O O Hf Hf Hf O Hf O Hf O Hf Hf Hf Hf O O Hf O Nb O Nb O Mg O O O O O O O O Nb O Nb O Nb O O Nb Mg O O", "tags": "1000001100100110001011011011110010101011100100010011000011100010000010102122111222221221122212122111122111111221111212211121222222222211112211111111111111111111111111111", "positions_angstrom": [[8.59, 9.343, 9.496], [5.124, 1.172, 6.096], [5.323, 3.706, 8.434], [8.865, 1.651, 5.799], [7.66, 2.62, 6.318], [10.136, 1.412, 6.77], [8.544, 0.852, 12.636], [6.159, 9.804, 11.283], [8.237, 4.099, 6.066], [4.528, 6.225, 8.44], [0.418, 7.072, 13.092], [8.641, 9.618, 7.926], [7.549, 8.554, 5.075], [1.272, 9.823, 11.86], [0.85, 0.848, 12.364], [0.167, 6.698, 8.46], [8.772, 8.165, 7.224], [3.753, 8.69, 8.902], [3.089, 10.112, 9.31], [9.89, 0.076, 7.648], [9.064, 3.815, 10.02], [7.549, 3.438, 12.391], [0.75, 8.021, 7.664], [0.446, 5.525, 12.735], [1.054, 8.114, 14.137], [2.434, 0.303, 7.96], [9.331, 8.418, 10.591], [9.384, 5.305, 12.27], [2.151, 3.962, 10.877], [3.349, 4.361, 9.871], [5.025, 7.752, 8.485], [9.002, 6.321, 5.256], [6.235, 1.787, 10.155], [10.246, 2.674, 7.798], [9.829, 1.196, 11.764], [6.013, 2.256, 8.631], [10.232, 9.405, 11.522], [3.163, 4.462, 7.037], [10.174, 2.748, 9.417], [1.383, 5.299, 11.429], [8.242, 7.818, 11.572], [3.552, 1.296, 5.716], [1.809, 5.321, 6.735], [4.049, 0.562, 10.198], [9.44, 5.14, 6.284], [1.423, 5.681, 8.288], [2.34, 0.419, 6.35], [8.882, 3.931, 11.623], [8.935, 7.883, 5.616], [7.305, 10.165, 7.202], [1.967, 9.732, 10.432], [9.999, 2.84, 12.264], [4.047, 4.688, 8.429], [1.264, 8.144, 6.115], [5.156, 1.198, 7.734], [0.493, 4.634, 6.014], [6.123, 7.725, 9.643], [5.434, 0.69, 11.078], [9.778, 1.327, 10.153], [9.471, 5.82, 7.762], [0.996, 1.225, 5.945], [10.416, 8.448, 5.212], [0.874, 4.612, 14.028], [2.024, 6.709, 5.868], [6.22, 2.295, 5.606], [6.49, 9.203, 6.154], [7.465, 2.416, 7.922], [5.609, 8.139, 7.009], [10.221, 7.241, 9.906], [2.268, 9.375, 5.828], [1.144, 3.116, 9.921], [5.518, 10.246, 5.419], [4.444, 5.118, 23.875], [5.458, 5.881, 14.994], [6.929, 10.366, 22.108], [8.404, 3.367, 23.494], [3.767, 7.168, 19.925], [5.561, 8.465, 20.316], [0.249, 5.164, 20.271], [1.679, 3.364, 22.109], [4.446, 8.616, 23.872], [6.926, 3.368, 22.112], [9.651, 3.375, 21.907], [4.447, 1.616, 23.872], [7.476, 8.028, 14.11], [5.814, 5.118, 22.402], [4.404, 10.369, 21.915], [4.47, 3.342, 18.047], [4.847, 6.812, 18.351], [1.679, 6.863, 22.111], [2.004, 1.612, 23.922], [9.699, 1.619, 23.861], [5.768, 1.699, 20.222], [0.565, 5.114, 22.394], [1.988, 2.737, 15.861], [7.258, 8.618, 23.923], [2.003, 5.111, 23.924], [0.468, 1.617, 20.204], [2.905, 5.412, 20.084], [7.009, 1.856, 17.655], [6.53, 7.826, 18.489], [0.568, 8.613, 22.392], [4.4, 6.869, 21.916], [5.546, 4.659, 20.168], [6.927, 1.413, 14.894], [6.751, 7.872, 16.519], [1.355, 2.591, 13.849], [8.341, 7.218, 19.006], [1.505, 10.484, 19.613], [0.569, 1.613, 22.391], [7.259, 1.616, 23.922], [0.468, 8.753, 20.232], [1.982, 3.257, 18.659], [6.614, 0.313, 16.656], [3.678, 3.659, 19.932], [2.004, 8.615, 23.922], [1.018, 6.913, 18.19], [6.928, 6.866, 22.112], [1.681, 10.364, 22.106], [4.779, 10.448, 19.831], [8.38, 9.84, 16.522], [10.363, 4.421, 17.4], [9.697, 5.119, 23.868], [6.609, 3.306, 18.961], [9.699, 8.615, 23.863], [8.405, 6.865, 23.496], [4.399, 3.372, 21.917], [9.651, 6.868, 21.907], [7.257, 5.116, 23.925], [3.149, 3.363, 23.501], [8.405, 10.365, 23.492], [5.816, 1.616, 22.401], [9.654, 10.367, 21.907], [3.151, 10.363, 23.498], [4.303, 1.133, 16.613], [1.17, 5.834, 16.591], [8.008, 4.037, 14.834], [10.163, 7.009, 19.663], [3.151, 6.863, 23.501], [5.817, 8.617, 22.4], [10.452, 3.482, 19.293], [6.587, 4.679, 17.305], [2.908, 1.177, 14.127], [5.579, 7.945, 14.718], [2.465, 3.135, 12.23], [8.691, 8.268, 15.531], [6.296, 6.024, 12.02], [8.335, 2.309, 14.05], [3.223, 1.222, 19.606], [8.54, 4.788, 16.601], [9.425, 6.64, 16.119], [1.792, 7.339, 15.319], [5.915, 9.794, 18.27], [10.013, 2.017, 14.725], [3.099, 9.092, 19.66], [10.272, 8.947, 14.727], [4.988, 8.085, 12.903], [1.926, 9.089, 13.137], [4.877, 4.598, 16.327], [5.164, 1.303, 12.603], [6.352, 7.78, 11.526], [4.849, 3.202, 15.052], [4.665, 1.257, 14.429], [1.535, 0.533, 17.712], [8.502, 3.598, 19.191], [2.731, 1.975, 17.338], [6.721, 4.921, 13.534], [3.132, 5.229, 16.585], [5.271, 9.958, 15.061]]}, "structure_after_r2SCAN": {"cell_angstrom": [10.5, 10.5, 29.0], "elements": "O Si O O Si Si O O O O O Si O Si O Si O O Si O O O O Si Si O Si O Si O Si O O O Si Si O O Si O O O Si O Si O Si Si Si O O O Si Si O O O Si O O O O O O O Si O O O O O O O O O Hf Hf O O O O O O O O Hf O O O O O O O Hf O O O O O O Hf Hf O O O O Hf O Hf Hf O O O Hf Hf O O O O Hf O O O Hf O Hf O O O Hf Hf Hf O Hf O Hf O Hf Hf Hf Hf O O Hf O Nb O Nb O Mg O O O O O O O O Nb O Nb O Nb O O Nb Mg O O", "tags": "1000001100100110001011011011110010101011100100010011000011100010000010102122111222221221122212122111122111111221111212211121222222222211112211111111111111111111111111111", "positions_angstrom": [[8.56, 9.354, 9.49], [5.124, 1.172, 6.096], [5.323, 3.706, 8.434], [8.865, 1.651, 5.799], [7.66, 2.62, 6.318], [10.136, 1.412, 6.77], [8.44, 0.909, 12.583], [6.184, 9.854, 11.316], [8.237, 4.099, 6.066], [4.528, 6.225, 8.44], [0.4, 7.187, 12.89], [8.641, 9.618, 7.926], [7.549, 8.554, 5.075], [1.212, 9.935, 11.788], [0.762, 0.952, 12.291], [0.167, 6.698, 8.46], [8.772, 8.165, 7.224], [3.753, 8.69, 8.902], [3.087, 10.109, 9.29], [9.89, 0.076, 7.648], [9.04, 3.888, 9.948], [7.442, 3.509, 12.265], [0.75, 8.021, 7.664], [0.376, 5.625, 12.616], [0.941, 8.234, 13.981], [2.434, 0.303, 7.96], [9.316, 8.436, 10.572], [9.32, 5.376, 12.183], [2.11, 4.004, 10.836], [3.34, 4.363, 9.863], [5.025, 7.752, 8.485], [9.002, 6.321, 5.256], [6.242, 1.794, 10.149], [10.246, 2.674, 7.798], [9.722, 1.245, 11.714], [6.013, 2.256, 8.631], [10.176, 9.497, 11.47], [3.163, 4.462, 7.037], [10.135, 2.787, 9.398], [1.325, 5.341, 11.337], [8.247, 7.794, 11.536], [3.552, 1.296, 5.716], [1.809, 5.321, 6.735], [4.055, 0.55, 10.169], [9.44, 5.14, 6.284], [1.423, 5.681, 8.288], [2.34, 0.419, 6.35], [8.789, 4.02, 11.539], [8.935, 7.883, 5.616], [7.305, 10.165, 7.202], [1.919, 9.796, 10.378], [9.88, 2.908, 12.214], [4.047, 4.688, 8.429], [1.264, 8.144, 6.115], [5.156, 1.198, 7.734], [0.493, 4.634, 6.014], [6.131, 7.782, 9.638], [5.42, 0.709, 11.055], [9.681, 1.381, 10.11], [9.471, 5.82, 7.762], [0.996, 1.225, 5.945], [10.416, 8.448, 5.212], [0.765, 4.756, 13.955], [2.024, 6.709, 5.868], [6.22, 2.295, 5.606], [6.49, 9.203, 6.154], [7.465, 2.416, 7.922], [5.609, 8.139, 7.009], [10.229, 7.274, 9.894], [2.268, 9.375, 5.828], [1.109, 3.118, 9.918], [5.518, 10.246, 5.419], [4.28, 5.25, 23.575], [5.26, 6.016, 14.832], [6.764, 10.499, 21.808], [8.239, 3.499, 23.194], [3.606, 7.298, 19.619], [5.401, 8.576, 20.019], [0.096, 5.28, 19.991], [1.514, 3.496, 21.809], [4.282, 8.748, 23.572], [6.761, 3.5, 21.812], [9.486, 3.508, 21.607], [4.282, 1.749, 23.572], [7.22, 8.209, 13.848], [5.649, 5.25, 22.102], [4.239, 10.501, 21.615], [4.309, 3.48, 17.822], [4.669, 6.932, 18.03], [1.514, 6.996, 21.811], [1.84, 1.744, 23.622], [9.534, 1.751, 23.561], [5.578, 1.823, 19.942], [0.401, 5.246, 22.094], [1.868, 2.93, 15.714], [7.094, 8.75, 23.623], [1.839, 5.244, 23.624], [0.294, 1.723, 19.919], [2.726, 5.568, 19.822], [6.947, 1.952, 17.49], [6.376, 7.907, 18.217], [0.404, 8.745, 22.091], [4.236, 7.001, 21.616], [5.377, 4.833, 19.912], [6.78, 1.532, 14.738], [6.637, 7.956, 16.266], [1.23, 2.692, 13.77], [8.193, 7.291, 18.698], [1.318, 10.577, 19.324], [0.404, 1.745, 22.091], [7.095, 1.748, 23.622], [0.295, 8.866, 19.933], [1.812, 3.396, 18.452], [6.581, 0.417, 16.461], [3.494, 3.826, 19.679], [1.84, 8.747, 23.622], [0.839, 6.992, 17.907], [6.763, 6.999, 21.812], [1.517, 10.496, 21.806], [4.616, 10.565, 19.523], [8.304, 9.902, 16.325], [10.181, 4.508, 17.158], [9.532, 5.251, 23.568], [6.451, 3.439, 18.731], [9.534, 8.747, 23.563], [8.24, 6.997, 23.195], [4.234, 3.504, 21.617], [9.487, 7.0, 21.606], [7.092, 5.249, 23.625], [2.985, 3.495, 23.201], [8.24, 10.497, 23.192], [5.651, 1.748, 22.1], [9.49, 10.5, 21.606], [2.986, 10.495, 23.198], [4.172, 1.29, 16.477], [1.003, 5.88, 16.319], [7.826, 4.135, 14.688], [10.007, 7.11, 19.372], [2.986, 6.995, 23.201], [5.652, 8.749, 22.1], [10.263, 3.594, 19.048], [6.418, 4.819, 17.113], [2.767, 1.266, 14.053], [5.346, 8.087, 14.552], [2.411, 3.228, 12.218], [8.51, 8.359, 15.246], [6.202, 6.072, 11.96], [8.229, 2.424, 13.942], [3.044, 1.326, 19.302], [8.354, 4.937, 16.432], [9.242, 6.734, 15.807], [1.644, 7.467, 15.179], [5.781, 9.884, 17.999], [9.883, 2.134, 14.668], [2.942, 9.217, 19.362], [10.105, 9.037, 14.476], [4.796, 8.124, 12.736], [1.873, 9.224, 13.07], [4.7, 4.741, 16.145], [5.051, 1.387, 12.514], [6.34, 7.833, 11.526], [4.748, 3.36, 14.827], [4.527, 1.391, 14.325], [1.36, 0.633, 17.436], [8.32, 3.83, 18.942], [2.581, 2.079, 17.171], [6.392, 4.86, 13.422], [2.957, 5.342, 16.387], [5.122, 10.09, 14.945]]}, "run_times": ["melt and quench of 2 cells with the learned potential PET-MAD, 64 runs (169 atoms): 3,470 to 7,090 s each on 4 vCPUs (AMD EPYC, Intel Xeon).", "r²SCAN relaxation, 128 runs (169 atoms): 114 to 1,054 s each on 16 vCPUs (AMD EPYC, Intel Xeon).", "HSE06 single point, 4 runs (169 atoms): 475 to 845 s each on 16 vCPUs (AMD EPYC, Intel Xeon)."]}